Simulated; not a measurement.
{"formula": "Ca2Zn5Al3", "space_group": "P-4m2", "property": "plasma frequency and Fermi velocity", "method": {"name": "r²SCAN", "program": "The DFT code and BoltzTraP2 26.3.1", "known_error": "In our tests on 28 metals, its plasma frequencies missed the measured ones by 13% in the median and were mostly too high, most of all in the magnets Fe and FeSn, at 1.7 and 2.6 times the measured."}, "notes": ["BoltzTraP2 interpolated the bands from 693 irreducible k-points. The sums over the Fermi surface are at 300 K, without spin–orbit coupling. The plasma frequency is Drude's, unscreened. All electrons are taken to have one mean free path λ, which isn't calculated. Correlations that make electrons heavier are left out."], "values": {"plasma_frequency_eV": 5.93, "rms_fermi_velocity_1e5_m_per_s": 8.22, "resistivity_times_mean_free_path_1e-16_ohm_m2": 11.9, "lowest_plasma_frequency_eV": 5.5, "highest_plasma_frequency_eV": 6.14, "resistivity_times_mean_free_path_along_best_axis_1e-16_ohm_m2": 10.9, "resistivity_times_mean_free_path_along_worst_axis_1e-16_ohm_m2": 14.8}, "structure": {"cell": {"a": 4.223, "c": 10.811}, "sites": [["Ca", "2g", 0, 0.5, 0.2403], ["Zn", "1a", 0, 0, 0], ["Zn", "1b", 0.5, 0.5, 0], ["Zn", "1c", 0.5, 0.5, 0.5], ["Zn", "2g", 0, 0.5, 0.8735], ["Al", "1d", 0, 0, 0.5], ["Al", "2g", 0, 0.5, 0.6436]], "relaxed_in": "r²SCAN", "starting_structure": "a calculated one from the Alexandria database"}, "ground_state": {"method": "r²SCAN", "program": "dft", "energy_above_hull_meV_per_atom": 76, "magnetic_order": "none"}, "notes_on_the_results": {"notes": ["The plasma frequency is 6.14 eV in the ab plane and 5.50 along c, with a root mean square of 5.93. On their own k-mesh, these sums have 0.38 states per eV and atom at the Fermi level.", "The resistivity times λ is 10.9 × 10⁻¹⁶ Ω m² in the ab plane and 14.8 along c, with a harmonic mean of 11.9."]}, "run_times": {"this_property": ["r²SCAN single point with band energies (10 atoms, 256 k-points, bands at 50 k-points): 31 s on 4 vCPUs (Intel Xeon).", "r²SCAN single point with band energies, 6 runs (10 atoms, 256 k-points): from 10 s (bands at 115 k-points) to 30 s (bands at 693 k-points) on 16 vCPUs (Intel Xeon), summing to 1.8 min.", "BoltzTraP2, band interpolation and Boltzmann transport, 4 runs (10 atoms, 6 bands): from 5 s (50 irreducible k-points) to 9 s (693 irreducible k-points) on 4 vCPUs (AMD EPYC), summing to 29 s.", "Together these used 33 vCPU-minutes."]}}